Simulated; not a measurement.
{"formula": "Zr8C3N3S2", "space_group": "P-3m1", "property": "plasma frequency and Fermi velocity", "method": {"name": "r²SCAN", "program": "The DFT code and BoltzTraP2 26.3.1", "known_error": "In our tests on 28 metals, its plasma frequencies missed the measured ones by 13% in the median and were mostly too high, most of all in the magnets Fe and FeSn, at 1.7 and 2.6 times the measured."}, "notes": ["BoltzTraP2 interpolated the bands from 842 irreducible k-points. The sums over the Fermi surface are at 300 K, without spin–orbit coupling. The plasma frequency is Drude's, unscreened. All electrons are taken to have one mean free path λ, which isn't calculated. Correlations that make electrons heavier are left out."], "values": {"plasma_frequency_eV": 3.02, "rms_fermi_velocity_1e5_m_per_s": 4.36, "resistivity_times_mean_free_path_1e-16_ohm_m2": 26.5, "lowest_plasma_frequency_eV": 2.41, "highest_plasma_frequency_eV": 3.28, "resistivity_times_mean_free_path_along_best_axis_1e-16_ohm_m2": 22.4, "resistivity_times_mean_free_path_along_worst_axis_1e-16_ohm_m2": 42.0}, "structure": {"cell": {"a": 3.353, "c": 22.795}, "sites": [["Zr", "2c", 0, 0, 0.172], ["Zr", "2c", 0, 0, 0.3343], ["Zr", "2d", "1/3", "2/3", 0.0574], ["Zr", "2d", "1/3", "2/3", 0.4412], ["C", "1a", 0, 0, 0], ["C", "2d", "1/3", "2/3", 0.8788], ["N", "1b", 0, 0, 0.5], ["N", "2d", "1/3", "2/3", 0.6116], ["S", "2d", "1/3", "2/3", 0.2544]], "relaxed_in": "r²SCAN", "starting_structure": "a calculated one from the Open Quantum Materials Database"}, "ground_state": {"method": "r²SCAN", "program": "dft", "energy_above_hull_meV_per_atom": 82, "magnetic_order": "none"}, "notes_on_the_results": {"notes": ["The plasma frequency is 3.28 eV in the ab plane and 2.41 along c, with a root mean square of 3.02. On their own k-mesh, these sums have 0.26 states per eV and atom at the Fermi level.", "The resistivity times λ is 22.4 × 10⁻¹⁶ Ω m² in the ab plane and 42.0 along c, with a harmonic mean of 26.5."]}, "run_times": {"this_property": ["r²SCAN single point with band energies, 7 runs (16 atoms, 288 k-points): from 13 s (bands at 48 k-points) to 46 s (bands at 842 k-points) on 16 vCPUs, summing to 2.7 min.", "BoltzTraP2, band interpolation and Boltzmann transport, 4 runs (16 atoms): from 4 s (8 bands, 48 irreducible k-points) to 9 s (9 bands, 842 irreducible k-points) on 4 vCPUs (AMD EPYC), summing to 23 s.", "Together these used 45 vCPU-minutes."]}}